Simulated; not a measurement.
{"formula": "CdSb2", "space_group": "I4_122", "property": "infrared spectrum", "method": {"name": "r²SCAN+rVV10, from the harmonic vibrations at Γ and the Born charges, with the response to a field in r²SCAN", "program": "dft", "known_error": "In our tests of r²SCAN on 200 measured infrared and Raman lines of 41 crystals, half of the frequencies were within 1.6% and nine in ten within 7%, soft ones worst, but no intensity was compared with a measurement."}, "notes": ["Only a few kinds of bond are examined in naming a mode's motion, so it may also stretch others.", "The lines are at their harmonic, transverse frequencies. Stability away from Γ wasn't calculated. Intensities are areas, averaged over directions and for a mole of the formula as it's written. A relative one has the largest as 100, and is null where symmetry forbids the line. Brackets give the direction of the field that is absorbed. Only the main shares of the kinetic energy are given.", "The values leave out spin–orbit coupling."], "caution": "Some of these results are doubtful; see the notes after them.", "values": {"infrared_active_lines": 6, "strongest_line_cm-1": null}, "structure": {"cell": {"a": 8.652, "c": 5.04}, "sites": [["Cd", "4a", 0, 0, 0], ["Sb", "8f", 0.4569, 0.25, 0.125]], "relaxed_in": "r²SCAN+rVV10", "starting_structure": "a calculated one from the Alexandria database"}, "ground_state": {"method": "r²SCAN+rVV10", "program": "dft", "energy_above_hull_meV_per_atom": 20, "magnetic_order": "none"}, "notes_on_the_results": {"notes": ["In r²SCAN+rVV10 the gap is only 0.18 eV, under the 0.3 eV that we ask of an infrared spectrum. So the spectrum's numbers are only as calculated, and none but the number of lines counts as a value.", "By symmetry, the optical modes are A1 + 2B1 + 2B2, seen in Raman spectra alone; 2A2, seen in infrared spectra alone; and 4E, seen in both Raman and infrared spectra.", "The second strongest line, at 136 cm⁻¹, is 91% as strong as the strongest, so a small error could make them change places.", "The Born charges, as means over directions and each element's atoms, are 2.81 for Cd and −1.40 for Sb. A line's dipole needn't follow from the mean Born charges, since their principal values run from 1.20 to 3.92 for Cd and from −2.82 to −0.67 for Sb.", "The remaining notes are on the crystal's structure and ground state.", "In r²SCAN+rVV10, a gap as narrow as this crystal's is often half the real one, or less."]}, "run_times": {"this_property": ["r²SCAN+rVV10 finite-difference Γ-point phonons with their ground state (6 atoms, 180 k-points): 34 s on 16 vCPUs (AMD EPYC).", "r²SCAN DFPT permittivity and Born charges with their ground state (6 atoms, 180 k-points, 1,215-point k-mesh for the density and further k-points of its own for the field's response): 44 s on 16 vCPUs (AMD EPYC).", "Together these used 21 vCPU-minutes."]}}